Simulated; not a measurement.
{"formula": "Ca2Au7", "space_group": "Cmcm", "property": "Bader charges", "method": {"name": "r²SCAN, with Bader's analysis of the density", "program": "our DFT code", "known_error": "In our tests on over 100 crystals, our DFT code's and VASP's mean charges of an element differed by 0.01 e in the median, and by about 0.3 e at most, in perchlorates, where our DFT code's match a calculation with all the electrons."}, "notes": ["Sites are numbered by element in the order of the structure's list, and are given only where an element's atoms differ by 0.05 e or more.", "A Bader charge is not an oxidation state: in a salt it's usually smaller, and in an alloy it also counts how the atoms share the space.", "Our own script averages the atoms' charges, and gives any maximum of the density on a bond between two like atoms of a non-metal or metalloid to those atoms.", "Electrons between the atoms, as in an electride, count as an atom's unless the density has a maximum there.", "The values leave out spin–orbit coupling."], "structure": {"cell": {"a": 9.384, "b": 5.513, "c": 14}, "sites": [["Ca", "8f", 0, 0.1852, 0.1136], ["Au", "4c", 0, 0.6728, 0.25], ["Au", "8g", 0.248, 0.9276, 0.25], ["Au", "16h", 0.1589, 0.3175, 0.573]], "relaxed_in": "r²SCAN", "starting_structure": "a calculated one from the Open Quantum Materials Database"}, "values": {"mean_charges_e": {"Ca": 1.47, "Au": -0.42}, "charges_of_unlike_sites_e": {"Au1": -0.35, "Au2": -0.39, "Au3": -0.45}, "mean_basin_volumes_Å3": {"Ca": 13.4, "Au": 22.0}}, "ground_state": {"method": "r²SCAN", "program": "our DFT code", "energy_above_hull_meV_per_atom": 0, "magnetic_order": "none"}, "run_times": {"this_property": ["Our DFT code, r²SCAN single point with Bader charges (18 atoms, 240 k-points): 75 s on 16 vCPUs (Intel Xeon)."]}}